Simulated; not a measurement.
{"formula": "KCaMnBr5", "space_group": "C2/c", "property": "band gap", "method": {"name": "HSE06, without phonons or spin–orbit coupling", "program": "dft"}, "notes": ["Whether the gap is direct is judged in the zone of the magnetic cell, which is twice as large as the crystal's primitive cell and folds its bands.", "Excitations within a partly filled d shell can absorb light far below this gap.", "The remaining notes are on the crystal's structure and ground state.", "r²SCAN+U+rVV10 can choose the wrong magnetic order, or give one to a crystal that really has none."], "caution": "The crystal's structure or ground state is in some doubt; see the notes after the results.", "values": {"band_gap_eV": 5.21, "gap_type": "direct", "least_direct_gap_eV": 5.21, "sizes_of_the_largest_moments_within_atomic_spheres_μB": {"Mn": 4.43}}, "structure": {"cell": {"a": 9.266, "b": 12.472, "c": 10.126, "beta": 112.34}, "sites": [["K", "4e", 0, 0.3511, 0.25], ["Ca", "4a", 0, 0, 0], ["Mn", "4e", 0, 0.6824, 0.25], ["Br", "4e", 0, 0.093, 0.25], ["Br", "8f", 0.1307, 0.2066, 0.6217], ["Br", "8f", 0.1779, 0.4352, 0.9487]], "relaxed_in": "r²SCAN+U+rVV10 (U = 1.7 eV on Mn)", "starting_structure": "a calculated one from the Alexandria database"}, "ground_state": {"method": "r²SCAN+U+rVV10", "program": "dft", "energy_above_hull_meV_per_atom": 56, "band_gap_eV": 4.54, "magnetic_order": "antiferromagnetic", "kind_of_order_is_decided_in_this_method": false}, "notes_on_the_results": {"notes": ["The remaining notes are on the crystal's structure and ground state.", "The magnetic order is undecided, since the lowest states are too close to rank with confidence.", "The gap depends on the order: in r²SCAN+U+rVV10 and on the same k-points, another state, with a net moment of 5.0 μB per formula unit, has a gap that is 0.25 eV narrower."], "on_the_method": {"known_error": "We have no test on such salts of divalent manganese, and in our tests on ten ionic halides without moments, to which it gave 4 to 6 eV, HSE06 was 1.1 to 2.6 eV narrower than the measured band gap."}}, "run_times": {"this_property": ["HSE06 single point with band energies (32 atoms, 6 k-points, bands at 6 k-points, spin-polarised): 89 s on 32 vCPUs (Intel Xeon)."]}}